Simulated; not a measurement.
{"formula": "PbNi(SeO3)2", "space_group": "Cmc2_1", "property": "magnetic ground state among collinear orders", "method": {"name": "r²SCAN+U (U = 2.4 eV on Ni)", "program": "dft", "known_error": "On oxides and halides with a U in our tests, it told rightly whether a magnet has a net moment or is an antiferromagnet in 158 of 184, missed measured ordered moments by 0.3 μB on average, and gave an order to 10 of 11 that really have none. Its competing phases and elements may have used one too. Put on one zero, their energies agreed within 0.13 meV per atom in nine of ten, but about one magnetic run in fifty ended in another state."}, "notes": ["The moments are spins alone, and a site's is that within a sphere whose radius is about 0.4 of its atom's shortest bond.", "A label such as O2 counts that element's sites, in the structure's order.", "The values with spin–orbit coupling rest on a further run, with no atom moved and the spins started along c. All the others leave it out.", "A real form can lie above another if it is made at high pressure or temperature. DFT can also misrank two forms, as r²SCAN puts rutile above anatase, and hcp Co above bcc.", "In our tests on oxides of divalent Mn or Ni, the gap in r²SCAN with a U was mostly too narrow, by up to 1.8 eV.", "With spin–orbit coupling a gap in r²SCAN+U is usually too narrow, so it needn't be nearer the real one than the gap without."], "caution": "Some of these results are doubtful; see the notes after them.", "values": {"magnetic_order": "antiferromagnetic", "kind_of_order_is_decided_in_this_method": true, "net_moment_μB_per_formula_unit": 0.0, "site_moments_μB": {"Ni": [1.71, -1.71], "O2": [0.04, -0.04], "O3": [0.03, -0.03]}, "with_spin_orbit": {"sizes_of_spin_moments_μB": {"Ni": 1.7}}, "without_it_on_the_same_k_points": {"sizes_of_spin_moments_μB": {"Ni": 1.71}}, "list_of_orders": [{"order": "the ground state's order (spins opposed in half of the Ni–Ni pairs at 5.36 Å, none at 6.53 Å and half at 6.56 Å)", "energy_meV_per_magnetic_atom": -2.8}, {"order": "spins opposed in half of the Ni–Ni pairs at 5.36 Å, half at 6.53 Å and half at 6.56 Å", "energy_meV_per_magnetic_atom": -2.7}, {"order": "spins opposed in half of the Ni–Ni pairs at 5.36 Å, all at 6.53 Å and half at 6.56 Å", "energy_meV_per_magnetic_atom": -2.7}, {"order": "spins opposed in all of the Ni–Ni pairs at 5.36 Å, none at 6.53 Å and all at 6.56 Å", "energy_meV_per_magnetic_atom": -1.6}, {"order": "parallel spins", "energy_meV_per_magnetic_atom": 0}]}, "structure": {"cell": {"a": 5.479, "b": 9.211, "c": 11.519}, "sites": [["Pb", "4a", 0, 0.1727, 0], ["Ni", "4a", 0, 0.1665, 0.3164], ["Se", "4a", 0, 0.1693, 0.6607], ["Se", "4a", 0, 0.4864, 0.853], ["O", "4a", 0, 0.0633, 0.7814], ["O", "4a", 0, 0.35, 0.4208], ["O", "8b", 0.2286, 0.3962, 0.9266], ["O", "8b", 0.2477, 0.2791, 0.6849]], "relaxed_in": "r²SCAN+U (U = 2.4 eV on Ni)", "starting_structure": "a measured one from the Crystallography Open Database"}, "ground_state": {"method": "r²SCAN+U", "program": "dft", "energy_above_hull_meV_per_atom": 6}, "notes_on_the_results": {"notes": ["By their coarse meshes of k-points, the list's energies can be several meV off.", "The crystal lies 6 meV per atom above another structure of this formula, a measured one (COD 4342415) in space group Pnma.", "Spins are opposed in half of the Ni–Ni pairs at 5.36 Å and in all at 5.48 Å. The spins form (110) layers 1.6 to 3.1 Å apart, two up and two down.", "This is the lowest state found from ten collinear starts. The list's distances and energies, per Ni, are from rougher runs with fewer k-points, on the structure relaxed from parallel spins. With the two compared states relaxed and with the full k-points, this state lies 2.8 meV per Ni below parallel spins. The list leaves out further states, from −1.5 up.", "The ground state's band edges weren't searched for again with spin–orbit coupling, so its gap with that may be too wide."]}}